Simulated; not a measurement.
{"molecule": "HfCp2(OMe)", "what": "How bis(cyclopentadienyl)(methoxo)hafnium ionises, takes up an electron and breaks into ions, in the gas", "formula": "C11H13HfO", "ligands": {"Cp": "cyclopentadienyl", "OMe": "methoxo"}, "about": "Each species is calculated as one molecule in vacuum, in its lowest form found. Molecules are chosen to fill series, and some have never been made.", "series": ["The ions of Hf(OMe)X2, in the gas", "The ions of HfCp2X, in the gas", "The ions of HfCpₙ(OMe), in the gas", "The ions of HfCp₃₋ₙ(OMe)ₙ, in the gas", "The ions of HfCp2(OMe)ₙ, in the gas", "Ions by the loss of X from Hf(OMe)X2, in the gas", "Ions by the loss of Cp from HfCp2X, in the gas", "Ions by the loss of Cp from HfCp2(OMe)ₙ, in the gas", "Ions by the loss of OMe from Hf(OMe)X2, in the gas", "Ions by the loss of X from HfCp2X, in the gas", "Ions by the loss of OMe from HfCpₙ(OMe), in the gas", "Ions by the loss of OMe from HfCp₃₋ₙ(OMe)ₙ, in the gas"], "method": {"program": "PySCF 2.15.1, with density fitting. Our own code converges most of its orbitals, by direct minimisation, moves the atoms, and does some of its sums in a faster order.", "structures": "Relaxed in ωB97X-D3(BJ) and def2-TZVP (def2-SVP on C and H past 12 atoms), with core potentials beyond Kr, and with diffuse s and p functions for an anion. Differences of its forces gave the harmonic vibrations. Hirshfeld's charges and spins rest on spherical, spin-restricted Hartree–Fock atoms in their ground configurations, with fractional fillings.", "search": "A neutral's shapes, conformers and spins were searched with the learned potential OrbMol-v2, and then with DFT. Each ion was relaxed in its likely spins, first in def2-SVP, from the neutral's structure, from forms that the potential proposed and, with up to 8 atoms, from stretched and bent ones. It's the lowest form that any start reached, even if its bonds changed. Other isomers weren't searched for, and may lie lower.", "energies": "Differences of single points on those structures, with all electrons and scalar relativity (X2C), in x2c-TZVPPall with diffuse s, p and d functions (on H, x2c-TZVPall with a diffuse s). Each electronic state is the lowest found in ωB97X-D3(BJ), and the other methods start from it. Open shells are unrestricted, and so is a singlet where that was found to lower it. The main method is ωB97M-V, whose VV10 term is added after convergence, and B2GP-PLYP is a double hybrid. Each species has the spin that is lowest in ωB97M-V, unless all three other functionals put another lower. PBE0, and r²SCAN more so, tend to spread a hole or an extra electron too widely, which makes such ions too stable. An anion counts only if it holds its electron, in ωB97M-V and at its own structure, since the energy of one that doesn't depends on the basis.", "shared_terms": "Every method's value includes the same spin–orbit shift, from two-component X2C with Boettger's screening, in a split-valence basis, with 30% exact and 70% non-collinear Slater exchange, whose spin part is scaled where a transition metal's spin would otherwise change. In tests that scaling itself lowered a state by up to 0.14 eV (2% of an ionisation energy), and which states had it isn't recorded. The shift can also miss much of a degenerate level's lowering, which matters most in small radicals of heavy metals. Adiabatic values and thresholds are for 0 K, with the same unscaled zero-point energies. Vertical ones have none. An affinity is positive where the anion lies below the neutral.", "neutrals_whose_search_was_refined_in_PBE0-D3(BJ)_in_dft": ["HfCp2(OMe)", "Cp", "OCH3"]}, "checks_against_measurements": ["On 24 measured vertical ionisation energies of transition metals' compounds (d⁰ and d¹⁰ halides and oxides, metallocenes and two carbonyls), ωB97M-V is off by a mean of 0.22 eV (2.3%), which passes the limit of 5% that was set beforehand, as do its trends. It had no case like this one, so this counts as unchecked.", "On 23 measured adiabatic ionisation energies of transition metals' compounds (small oxides, carbonyls, Cp compounds and three monofluorides), ωB97M-V is off by a mean of 0.22 eV (2.9%), which passes the limit of 5% that was set beforehand, as do its trends. It had no case like this one, so this counts as unchecked.", "On 36 measured adiabatic electron affinities of transition metals' compounds (mostly oxides and carbonyls, with only two halides), ωB97M-V is off by a mean of 0.20 eV (9.8%), which passes the limit of 12% that was set beforehand, as do its trends. It had no case like this one, so this counts as unchecked.", "On 14 measured vertical detachment energies (two thirds of them of metal halides' closed-shell anions), ωB97M-V is off by a mean of 0.13 eV (2.7%), but that is too few to judge. It gave no value for 1 more. Its mean signed error is -2.0%, and its largest is 0.22 eV. Its differences between related molecules are 17% off, and 5 of the 5 that are clearly not zero have the right sign. The other methods' mean errors are PBE0-D3(BJ) 11.1% on 14, r²SCAN-D4 15.0% on 14, B2GP-PLYP-D3(BJ) 5.4% on 14, CCSD(T) 1.2% on 14.", "On 16 measured thresholds of dissociative ionisation (of halomethanes, three hydrides and three carbonyls), ωB97M-V is off by a mean of 0.25 eV (2.1%), which passes the limit of 3% that was set beforehand, as do its trends. It had no case like this one, so this counts as unchecked.", "Vertical affinities and the other thresholds have no check of their own."], "check_of_the_search": "120 of these molecules, of up to 25 atoms, were drawn at random and calculated again from other starts, with twice the search. Of 63 main-group ones, 59 kept their ionisation energies and adiabatic affinity within 0.05 eV (about 0.5% of an ionisation energy), and in 1 a value changed by over 0.2 eV or only one search found the ion. Of 57 with a transition metal, 54 kept their ionisation energies and adiabatic affinity within 0.05 eV (about 0.5% of an ionisation energy), and in none a value changed by over 0.2 eV or only one search found the ion.", "check_in_a_second_code": "Psi4 1.11 repeated ωB97M-V's single points for 56 small molecules drawn at random, from its own first guess and with no search for the electronic state. Of 99 adiabatic ionisation energies and affinities, 88 agree within 0.02 eV (about 0.2% of an ionisation energy, or 1% of an affinity), and 9 differ by over 0.1 eV. In 8 of those Psi4's total energies are the higher, as they would be if it stopped in a higher state. The median difference is 0.3 meV. ", "doubts": ["Some of these results are doubtful; see the notes after them."], "ionisation": {"vertical_ionisation_energy": {"eV": {"ωB97M-V": 5.46, "PBE0-D3(BJ)": 5.5, "r²SCAN-D4": 5.59, "B2GP-PLYP-D3(BJ)": 5.42}, "agreement": "They agree on its sign, and span 0.17 eV (3% of ωB97M-V's).", "of_which_eV": {"spin–orbit": 0.01}}, "adiabatic_ionisation_energy": {"eV": {"ωB97M-V": 5.39, "PBE0-D3(BJ)": 5.42, "r²SCAN-D4": 5.52, "B2GP-PLYP-D3(BJ)": 5.36}, "agreement": "They agree on its sign, and span 0.16 eV (3% of ωB97M-V's).", "of_which_eV": {"zero-point": 0.04, "spin–orbit": -0.01}}, "the_ion's_relaxation_from_the_neutral's_structure_in_ωB97M-V_eV": -0.1, "the_orbital_that_is_emptied_in_ωB97M-V": {"percent_on": {"Hf 5d": 68, "Hf 6s": 16, "C 2p": 11}, "rms_radius_Å": 1.8, "without_that_electron_it_is_a": "singlet"}}, "attachment": {"adiabatic_electron_affinity": {"eV": {"ωB97M-V": -0.05, "PBE0-D3(BJ)": -0.02, "r²SCAN-D4": 0.03, "B2GP-PLYP-D3(BJ)": 0.08}, "agreement": "They leave its sign open, as one is within 0.05 eV of zero, and span 0.13 eV.", "of_which_eV": {"zero-point": 0.11, "spin–orbit": 0.01}}, "anion's_vertical_detachment_energy": {"eV": {"ωB97M-V": 0.03, "PBE0-D3(BJ)": 0.05, "r²SCAN-D4": 0.09, "B2GP-PLYP-D3(BJ)": 0.15}, "agreement": "They leave its sign open, as one is within 0.05 eV of zero, and span 0.12 eV.", "of_which_eV": {"spin–orbit": 0.01}}, "the_extra_electron's_orbital_in_the_relaxed_anion_in_ωB97M-V": {"percent_on": {"Hf 5d": 58, "C 2p": 22, "Hf 6s": 14, "beyond the free atoms' filled and partly filled shells": 4}, "rms_radius_Å": 2.2, "without_that_electron_it_is_a": "doublet"}, "notes": ["At the neutral's structure, HfCp2(OMe)⁻ isn't bound in these calculations, so no vertical affinity is given.", "In ωB97M-V the anion lies above the neutral and a free electron, so it's at best metastable."]}, "breaking": {"a_threshold_is": "The least energy that an electron has to bring, for two parts at rest in their lowest forms. An ion can appear later than that, since no barrier or rate of breaking is calculated, and attachment happens only at the molecule's resonances, which aren't calculated either. A negative threshold means that the step gives out energy. To break a bond into neutrals or an ion pair, an electron usually has to excite the molecule first, which can take several eV more than the energy given. Only the breaks that are listed were calculated, and another, such as one within a ligand or the loss of H2 or HX, may need less.", "breaks": [{"parts": [{"species": "HfCp(OMe)", "name": "(cyclopentadienyl)(methoxo)hafnium", "spins": {"HfCp(OMe)": "singlet", "HfCp(OMe)⁺": "doublet", "HfCp(OMe)⁻": "doublet"}, "in_ωB97M-V_eV": {"adiabatic ionisation energy": 5.97, "adiabatic electron affinity": 0.2}}, {"species": "Cp", "name": "cyclopentadienyl radical", "spins": {"Cp": "doublet", "Cp⁺": "triplet", "Cp⁻": "singlet"}, "in_ωB97M-V_eV": {"adiabatic ionisation energy": 8.32, "adiabatic electron affinity": 1.78}}], "thresholds": [{"bond dissociation energy at 0 K": "HfCp2(OMe) → HfCp(OMe) + Cp", "eV": {"ωB97M-V": 4.32, "PBE0-D3(BJ)": 4.36, "r²SCAN-D4": 4.37, "B2GP-PLYP-D3(BJ)": 4.54}, "agreement": "They agree on its sign, and span 0.22 eV (5% of ωB97M-V's).", "of_which_eV": {"zero-point": -0.19, "spin–orbit": -0.03}}, {"dissociative ionisation": "e⁻ + HfCp2(OMe) → HfCp(OMe)⁺ + Cp + 2 e⁻", "eV": {"ωB97M-V": 10.29, "PBE0-D3(BJ)": 10.15, "r²SCAN-D4": 10.14, "B2GP-PLYP-D3(BJ)": 10.35}, "agreement": "They agree on its sign, and span 0.21 eV (2% of ωB97M-V's).", "of_which_eV": {"zero-point": -0.15, "spin–orbit": 0.01}, "dissociation_energy_of_HfCp2(OMe)⁺_into_these_in_ωB97M-V_eV": 4.9}, {"dissociative ionisation": "e⁻ + HfCp2(OMe) → HfCp(OMe) + Cp⁺ + 2 e⁻", "eV": {"ωB97M-V": 12.64, "PBE0-D3(BJ)": 12.61, "r²SCAN-D4": 12.57, "B2GP-PLYP-D3(BJ)": 12.72}, "agreement": "They agree on its sign, and span 0.15 eV (1% of ωB97M-V's).", "of_which_eV": {"zero-point": -0.11, "spin–orbit": -0.03}, "dissociation_energy_of_HfCp2(OMe)⁺_into_these_in_ωB97M-V_eV": 7.25}, {"dissociative attachment": "e⁻ + HfCp2(OMe) → HfCp(OMe)⁻ + Cp", "eV": {"ωB97M-V": 4.12, "PBE0-D3(BJ)": 4.07, "r²SCAN-D4": 4.03, "B2GP-PLYP-D3(BJ)": 4.26}, "agreement": "They agree on its sign, and span 0.23 eV (6% of ωB97M-V's).", "of_which_eV": {"zero-point": -0.26, "spin–orbit": 0.0}, "dissociation_energy_of_HfCp2(OMe)⁻_into_these_in_ωB97M-V_eV": 4.07}, {"dissociative attachment": "e⁻ + HfCp2(OMe) → HfCp(OMe) + Cp⁻", "eV": {"ωB97M-V": 2.54, "PBE0-D3(BJ)": 2.63, "r²SCAN-D4": 2.68, "B2GP-PLYP-D3(BJ)": 2.7}, "agreement": "They agree on its sign, and span 0.16 eV (6% of ωB97M-V's).", "of_which_eV": {"zero-point": -0.19, "spin–orbit": -0.03}, "dissociation_energy_of_HfCp2(OMe)⁻_into_these_in_ωB97M-V_eV": 2.49}, {"ion pair": "e⁻ + HfCp2(OMe) → HfCp(OMe)⁺ + Cp⁻ + e⁻", "eV": {"ωB97M-V": 8.51, "PBE0-D3(BJ)": 8.42, "r²SCAN-D4": 8.45, "B2GP-PLYP-D3(BJ)": 8.52}, "agreement": "They agree on its sign, and span 0.10 eV (1% of ωB97M-V's).", "of_which_eV": {"zero-point": -0.14, "spin–orbit": 0.01}}]}, {"parts": [{"species": "HfCp2", "name": "bis(cyclopentadienyl)hafnium", "spins": {"HfCp2": "triplet", "HfCp2⁺": "doublet", "HfCp2⁻": "quartet"}, "in_ωB97M-V_eV": {"adiabatic ionisation energy": 5.23, "adiabatic electron affinity": 0.09}}, {"species": "OCH3", "name": "methoxy radical", "spins": {"OCH3": "doublet", "OCH3⁺": "singlet", "OCH3⁻": "singlet"}, "in_ωB97M-V_eV": {"adiabatic ionisation energy, to OCH3⁺ (rearranged)": 7.17, "adiabatic electron affinity": 1.46}, "notes": ["OCH3⁺ has 1 stretched or broken C–H bond (1.89 Å) and 1 new O–H contact at a bonding distance (0.98 Å).", "In the search's def2-SVP, the lowest form with the neutral's bonds is a triplet 3.5 eV higher, which may not be a minimum."]}], "thresholds": [{"bond dissociation energy at 0 K": "HfCp2(OMe) → HfCp2 + OCH3", "eV": {"ωB97M-V": 5.06, "PBE0-D3(BJ)": 4.82, "r²SCAN-D4": 4.87, "B2GP-PLYP-D3(BJ)": 5.15}, "agreement": "They agree on its sign, and span 0.33 eV (7% of ωB97M-V's).", "of_which_eV": {"zero-point": -0.17, "spin–orbit": -0.03}}, {"dissociative ionisation": "e⁻ + HfCp2(OMe) → HfCp2⁺ + OCH3 + 2 e⁻", "eV": {"ωB97M-V": 10.29, "PBE0-D3(BJ)": 10.13, "r²SCAN-D4": 10.26, "B2GP-PLYP-D3(BJ)": 10.44}, "agreement": "They agree on its sign, and span 0.31 eV (3% of ωB97M-V's).", "of_which_eV": {"zero-point": -0.13, "spin–orbit": -0.01}, "dissociation_energy_of_HfCp2(OMe)⁺_into_these_in_ωB97M-V_eV": 4.9}, {"dissociative ionisation": "e⁻ + HfCp2(OMe) → HfCp2 + OCH3⁺ (rearranged) + 2 e⁻", "eV": {"ωB97M-V": 12.24, "PBE0-D3(BJ)": 12.19, "r²SCAN-D4": 12.31, "B2GP-PLYP-D3(BJ)": 12.32}, "agreement": "They agree on its sign, and span 0.13 eV (1% of ωB97M-V's).", "of_which_eV": {"zero-point": -0.06, "spin–orbit": -0.03}, "dissociation_energy_of_HfCp2(OMe)⁺_into_these_in_ωB97M-V_eV": 6.85}, {"dissociative attachment": "e⁻ + HfCp2(OMe) → HfCp2⁻ + OCH3", "eV": {"ωB97M-V": 4.97, "PBE0-D3(BJ)": 4.52, "r²SCAN-D4": 4.5, "B2GP-PLYP-D3(BJ)": 4.95}, "agreement": "They agree on its sign, and span 0.47 eV (9% of ωB97M-V's).", "of_which_eV": {"zero-point": -0.23, "spin–orbit": 0.01}, "dissociation_energy_of_HfCp2(OMe)⁻_into_these_in_ωB97M-V_eV": 4.93}, {"dissociative attachment": "e⁻ + HfCp2(OMe) → HfCp2 + OCH3⁻", "eV": {"ωB97M-V": 3.6, "PBE0-D3(BJ)": 3.45, "r²SCAN-D4": 3.48, "B2GP-PLYP-D3(BJ)": 3.65}, "agreement": "They agree on its sign, and span 0.20 eV (6% of ωB97M-V's).", "of_which_eV": {"zero-point": -0.2, "spin–orbit": -0.03}, "dissociation_energy_of_HfCp2(OMe)⁻_into_these_in_ωB97M-V_eV": 3.56}, {"ion pair": "e⁻ + HfCp2(OMe) → HfCp2⁺ + OCH3⁻ + e⁻", "eV": {"ωB97M-V": 8.83, "PBE0-D3(BJ)": 8.75, "r²SCAN-D4": 8.88, "B2GP-PLYP-D3(BJ)": 8.94}, "agreement": "They agree on its sign, and span 0.19 eV (2% of ωB97M-V's).", "of_which_eV": {"zero-point": -0.16, "spin–orbit": -0.01}}]}], "notes": ["In ωB97M-V the lowest dissociative ionisation here is e⁻ + HfCp2(OMe) → HfCp(OMe)⁺ + Cp + 2 e⁻, at 10.29 eV. Another is lower in PBE0-D3(BJ).", "In ωB97M-V the lowest dissociative attachment here is e⁻ + HfCp2(OMe) → HfCp(OMe) + Cp⁻, at 2.54 eV. It's the lowest in the other methods too."]}, "structures": [{"species": "HfCp2(OMe)", "spin": "doublet", "⟨S²⟩_in_ωB97M-V": 0.75, "in_ωB97X-D3(BJ)": {"parts": [{"part": "Hf", "count": 1, "Hirshfeld_charge_e": 0.43, "Hirshfeld_spin": 0.74}, {"part": "Cp", "count": 1, "distances_Å": {"Hf–C": [2.471, 2.476, 2.476, 2.515, 2.516]}, "Hirshfeld_charge_e": -0.09, "Hirshfeld_spin": 0.13}, {"part": "Cp", "count": 1, "distances_Å": {"Hf–C": [2.454, 2.478, 2.479, 2.542, 2.542]}, "Hirshfeld_charge_e": -0.1, "Hirshfeld_spin": 0.12}, {"part": "OMe", "count": 1, "distances_Å": {"Hf–O": 1.955}, "Hirshfeld_charge_e": -0.25, "Hirshfeld_spin": 0.01}], "angles_degrees": {"Cp–Hf–Cp": [133], "Cp–Hf–O": [111, 115]}, "zero_point_energy_eV": 5.746, "atoms_Å": "Hf 0.000 0.000 0.000; C 0.032 -1.265 2.174; C 1.341 -1.313 1.616; C 1.857 0.013 1.630; C 0.856 0.880 2.150; C -0.264 0.074 2.500; H -0.643 -2.114 2.285; H 1.873 -2.210 1.301; H 2.848 0.314 1.294; H 0.953 1.953 2.316; H -1.208 0.439 2.906; C -0.157 0.534 -2.391; C 0.336 1.711 -1.762; C 1.652 1.430 -1.299; C 1.958 0.090 -1.618; C 0.836 -0.480 -2.282; H -1.145 0.413 -2.832; H -0.180 2.668 -1.688; H 2.301 2.127 -0.769; H 2.885 -0.431 -1.377; H 0.771 -1.492 -2.679; C -3.119 -0.798 0.459; O -1.912 -0.394 -0.101; H -3.882 -0.004 0.368; H -3.509 -1.698 -0.051; H -3.012 -1.041 1.536"}}, {"species": "HfCp2(OMe)⁺", "spin": "singlet", "spins_relaxed": ["singlet", "triplet"], "starts_relaxed": {"by the learned potential": 60, "by DFT": 5}, "in_ωB97X-D3(BJ)": {"parts": [{"part": "Hf", "count": 1, "Hirshfeld_charge_e": 0.77}, {"part": "Cp", "count": 1, "distances_Å": {"Hf–C": [2.463, 2.464, 2.469, 2.477, 2.482]}, "Hirshfeld_charge_e": 0.18}, {"part": "Cp", "count": 1, "distances_Å": {"Hf–C": [2.464, 2.467, 2.468, 2.468, 2.506]}, "Hirshfeld_charge_e": 0.17}, {"part": "OMe", "count": 1, "distances_Å": {"Hf–O": 1.898}, "Hirshfeld_charge_e": -0.12}], "angles_degrees": {"Cp–Hf–Cp": [133], "Cp–Hf–O": [113, 114]}, "zero_point_energy_eV": 5.789, "atoms_Å": "Hf 0.000 0.000 0.000; C 0.134 0.381 -2.430; C 1.113 1.227 -1.830; C 0.433 2.199 -1.055; C -0.964 1.946 -1.164; C -1.146 0.840 -2.035; H 0.334 -0.457 -3.102; H 2.193 1.156 -1.970; H 0.893 3.007 -0.486; H -1.760 2.528 -0.694; H -2.102 0.400 -2.321; C 1.156 -1.371 1.695; C 0.426 -0.387 2.396; C 0.987 0.890 2.080; C 2.086 0.680 1.211; C 2.169 -0.710 0.936; H 0.963 -2.444 1.712; H -0.423 -0.571 3.056; H 0.665 1.850 2.486; H 2.739 1.452 0.804; H 2.919 -1.195 0.307; C -2.543 -2.077 -0.200; O -1.412 -1.268 0.034; H -2.238 -3.133 -0.257; H -3.261 -1.960 0.626; H -3.033 -1.792 -1.146"}}, {"species": "HfCp2(OMe)⁻", "spin": "singlet", "spins_relaxed": ["singlet", "triplet"], "electronic_energies_of_other_low_spins_over_this_one_eV": {"triplet": {"ωB97M-V": 0.48, "PBE0-D3(BJ)": 0.34, "r²SCAN-D4": 0.31, "B2GP-PLYP-D3(BJ)": 0.8}}, "starts_relaxed": {"by the learned potential": 60, "by DFT": 5}, "in_ωB97X-D3(BJ)": {"parts": [{"part": "Hf", "count": 1, "Hirshfeld_charge_e": 0.3}, {"part": "Cp", "count": 1, "distances_Å": {"Hf–C": [2.363, 2.439, 2.444, 2.591, 2.593]}, "Hirshfeld_charge_e": -0.49}, {"part": "Cp", "count": 1, "distances_Å": {"Hf–C": [2.414, 2.462, 2.463, 2.571, 2.571]}, "Hirshfeld_charge_e": -0.47}, {"part": "OMe", "count": 1, "distances_Å": {"Hf–O": 2.01}, "Hirshfeld_charge_e": -0.35}], "angles_degrees": {"Cp–Hf–Cp": [132], "Cp–Hf–O": [109, 119]}, "zero_point_energy_eV": 5.633, "atoms_Å": "Hf 0.000 0.000 0.000; C -0.863 1.589 -1.856; C -1.999 0.913 -1.378; C -2.145 1.171 0.016; C -1.078 2.069 0.378; C -0.250 2.297 -0.781; H -0.464 1.517 -2.870; H -2.621 0.230 -1.960; H -2.986 0.864 0.636; H -0.887 2.455 1.380; H 0.579 2.997 -0.869; C 0.652 -2.487 0.051; C -0.433 -2.270 -0.852; C 0.091 -1.462 -1.919; C 1.459 -1.128 -1.631; C 1.785 -1.803 -0.416; H 0.580 -3.016 1.003; H -1.406 -2.756 -0.816; H -0.459 -1.158 -2.809; H 2.157 -0.607 -2.284; H 2.735 -1.717 0.114; C 1.474 -0.506 2.856; O 0.714 0.091 1.877; H 0.871 -0.737 3.762; H 1.931 -1.464 2.523; H 2.310 0.150 3.185"}}], "notes_on_the_results": {"doubts": ["In ωB97M-V, HfCp(OMe) is a mixture of spins (⟨S²⟩ is 0.26, against 0.00 for a pure singlet), and no energy is corrected for that.", "In the reference determinant of B2GP-PLYP-D3(BJ), HfCp(OMe)⁻ is a mixture of spins (⟨S²⟩ is 0.94, against 0.75 for a pure doublet), which makes B2GP-PLYP-D3(BJ) less sure.", "The singlet of HfCp2 lies too close to its triplet to be sure of its spin.", "HfCp2(OMe)⁻ holds its electron so weakly that more diffuse functions might bind it markedly more."]}, "run_times": ["ωB97X-D3(BJ) relaxations of a neutral species, with its vibrations, and its single points in four functionals and with spin–orbit coupling, and its ions at that structure, its Hartree–Fock orbitals and its dipole in small fields, in PySCF, 2 runs (21 to 26 atoms): 3,179 to 3,549 s each on 16 vCPUs (Intel Xeon).", "search over the ions' shapes, conformers and spins, with the learned potential OrbMol-v2, 5 runs (5 to 26 atoms): 28 to 301 s each on 4 vCPUs (AMD EPYC, Intel Xeon).", "ωB97X-D3(BJ) relaxations of a cation, with its vibrations, and its single points in four functionals and with spin–orbit coupling, in PySCF, 2 runs (21 to 26 atoms): 1,810 to 2,603 s each on 16 vCPUs (AMD EPYC).", "ωB97X-D3(BJ) relaxations of an anion, with its vibrations, and its single points in four functionals and with spin–orbit coupling, in PySCF, 2 runs (21 to 26 atoms): 3,196 to 5,654 s each on 16 vCPUs (AMD EPYC).", "search over shapes, conformers and spins, with the learned potential OrbMol-v2, 2 runs (16 to 21 atoms): 63 to 231 s each on 4 vCPUs (AMD EPYC).", "ωB97X-D3(BJ) relaxations of a neutral species, with its vibrations, and its single points in four functionals and with spin–orbit coupling, and its ions at that structure, its Hartree–Fock orbitals and its dipole in small fields, in PySCF (16 atoms): 2,590 s on 8 vCPUs (AMD EPYC).", "ωB97X-D3(BJ) relaxations of a cation, with its vibrations, and its single points in four functionals and with spin–orbit coupling, in PySCF (16 atoms): 1,076 s on 8 vCPUs (AMD EPYC).", "ωB97X-D3(BJ) relaxations of an anion, with its vibrations, and its single points in four functionals and with spin–orbit coupling, in PySCF (16 atoms): 1,777 s on 8 vCPUs (AMD EPYC).", "ωB97X-D3(BJ) relaxations of a neutral species, with its vibrations, and its single points in four functionals and with spin–orbit coupling, and its ions at that structure, its Hartree–Fock orbitals and its dipole in small fields, in PySCF, 2 runs (5 to 10 atoms): 64 to 519 s each on 4 vCPUs (AMD EPYC).", "ωB97X-D3(BJ) relaxations of a cation, with its vibrations, and its single points in four functionals and with spin–orbit coupling, in PySCF, 2 runs (5 to 10 atoms): 71 to 537 s each on 4 vCPUs (AMD EPYC).", "ωB97X-D3(BJ) relaxations of an anion, with its vibrations, and its single points in four functionals and with spin–orbit coupling, in PySCF, 2 runs (5 to 10 atoms): 70 to 441 s each on 4 vCPUs (AMD EPYC)."]}